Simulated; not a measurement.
{"formula": "Ba2Au4Ga3Bi", "space_group": "P-4m2", "property": "electric field gradients and quadrupole couplings", "method": {"name": "r²SCAN", "program": "dft", "known_error": "These runs use's own PAW data, which differ from the ground state's."}, "notes": ["Spin–orbit coupling is left out, which can move the gradients at and beside Au and Bi. In our tests it moved some heavy elements' by next to nothing, and Bi's in Bi₂Se₃ by over half."], "caution": "Some of these results are doubtful; see the notes after them.", "values": {"sites": {"Ba": {"Vzz_1e21_V_per_m2": -2.26, "asymmetry": 0.46, "isotope": "137Ba", "quadrupole_coupling_size_MHz": 12.9, "highest_NQR_line_MHz": 6.68}, "Au1": {"Vzz_1e21_V_per_m2": 29.6, "asymmetry": 0.0, "isotope": "197Au", "quadrupole_coupling_size_MHz": 392, "highest_NQR_line_MHz": 196}, "Au2": {"Vzz_1e21_V_per_m2": 29.7, "asymmetry": 0.0, "isotope": "197Au", "quadrupole_coupling_size_MHz": 393, "highest_NQR_line_MHz": 196}, "Au3": {"Vzz_1e21_V_per_m2": 9.06, "asymmetry": 0.99, "isotope": "197Au", "quadrupole_coupling_size_MHz": 120, "highest_NQR_line_MHz": 69.1}, "Ga1": {"Vzz_1e21_V_per_m2": -5.65, "asymmetry": 0.0, "isotope": "69Ga", "quadrupole_coupling_size_MHz": 23.4, "highest_NQR_line_MHz": 11.7}, "Ga2": {"Vzz_1e21_V_per_m2": -4.35, "asymmetry": 0.15, "isotope": "69Ga", "quadrupole_coupling_size_MHz": 18.0, "highest_NQR_line_MHz": 9.02}, "Bi": {"Vzz_1e21_V_per_m2": -33.2, "asymmetry": 0.0, "Vzz_axis": "along c", "isotope": "209Bi", "quadrupole_coupling_size_MHz": 339, "highest_NQR_line_MHz": 56.5}}}, "structure": {"cell": {"a": 4.823, "c": 10.538}, "sites": [["Ba", "2g", 0, 0.5, 0.242], ["Au", "1a", 0, 0, 0], ["Au", "1b", 0.5, 0.5, 0], ["Au", "2g", 0, 0.5, 0.6538], ["Ga", "1c", 0.5, 0.5, 0.5], ["Ga", "2g", 0, 0.5, 0.8964], ["Bi", "1d", 0, 0, 0.5]], "relaxed_in": "r²SCAN", "starting_structure": "a calculated one from the Alexandria database"}, "ground_state": {"method": "r²SCAN", "program": "dft", "energy_above_hull_meV_per_atom": 52, "magnetic_order": "none"}, "notes_on_the_results": {"notes": ["The gradients are for atoms at rest. Vzz is the tensor's principal value of largest size. A coupling is the size of eQVzz/h, for the isotope's tabulated quadrupole moment Q (Stone, IAEA, INDC(NDS)-0833, 2021, and for Bi arXiv:2503.19488). A site's number counts its element's sites in the structure's order.", "By Löwdin's projections in the DFT code, Bi's p orbital along the axis of Vzz holds 1.23 electrons, and the two across it 1.07 each on average. These counts move charge from anions to cations, so they compare only between sites with like neighbours, and to about 0.03 electron. In our tests an imbalance of under 0.2 electron followed the gradient poorly.", "The gradient at Au1, Au2 and Au3 is less sure than the known error says. Those of linear gold(I) were 11 to 38% too small, and those of square-planar gold(III) up to 1.9 mm/s off, most of all where the measured one is near zero.", "At Ba, Au1, Au2, Au3, Ga1 and Ga2, a coarser mesh of k-points may change the gradient by up to a quarter, or by 0.04 × 10²¹ V/m² where it is small.", "Where the asymmetry is near 1, Vzz's sign and axis say little."]}, "run_times": {"this_property": ["r²SCAN single point with electric field gradients (10 atoms, 1,620 k-points): 2.5 min on 4 vCPUs (Intel Xeon).", "r²SCAN single point with electric field gradients on a coarser k-mesh as a check (10 atoms, 768 k-points): 1.7 min on 4 vCPUs (Intel Xeon).", "r²SCAN single point (10 atoms, 384 k-points): 53 s on 4 vCPUs (AMD EPYC).", "Together these used 21 vCPU-minutes."]}}